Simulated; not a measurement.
{"formula": "CuAlP2Se6", "space_group": "R3", "property": "point defect", "of": {"defect": "S on Se's site", "site": ["Se", "9b", 0.0252, 0.6497, 0.9774]}, "method": {"name": "r²SCAN+rVV10 supercell at one k-point, searched from several starting structures in PBEsol, corrected for its size, and set against HSE06's band edges", "program": "VASP 6.6.1, with our DFT code for the band edges and the permittivity, and pydefect 0.10.1 for the correction", "known_error": "This sort of defect wasn't checked systematically, but donors' levels deeper than 0.1 eV were 0.4 eV from measured ones on average, and anion vacancies' 0.6 eV; formation energies were 0.5 eV off for Schottky and Frenkel pairs, nearly all in halides, and a like calculation of neutral oxygen vacancies was 0.8 eV off."}, "notes": ["Charges from +2 to −2 were calculated, in a supercell of 50 atoms whose images lie 9.9 Å apart. There, at one mean-value k-point, away from Γ, VASP relaxed 18 defect structures with PBEsol, and then, with r²SCAN+rVV10, the best at each charge that the defect held. A relaxation stops, often at its first step in the second functional, once it is predicted to gain under 4 meV more in the first or 8 meV in the second, and that gain is counted. One that runs out of steps may have up to 50 meV left. The size correction (after Kumagai and Oba) uses a static permittivity of 5.6 to 12.8 by axis. Of two sites it is on the one that is lowest at a charge of 0, by 0.01 eV in PBEsol. Its other charges were started only there, and on another site its levels may differ.", "An electron that might trap itself beside it wasn't sought. Only the nearest neighbours are listed, so longer bonds may be left out.", "The remaining notes are on the crystal's structure and ground state.", "r²SCAN+rVV10 puts Cu's and Ag's filled d levels too high, so such a compound's gap is typically 0.6 to 1.1 eV too narrow, and can close."], "caution": "Some of these results are doubtful; see the notes after them.", "structure": {"cell": {"a": 6.299, "c": 20.07}, "sites": [["Cu", "3a", 0, 0, 0], ["Al", "3a", 0, 0, 0.4033], ["P", "3a", 0, 0, 0.6747], ["P", "3a", 0, 0, 0.7848], ["Se", "9b", 0.0105, 0.3477, 0.1454], ["Se", "9b", 0.0252, 0.6497, 0.9774]], "relaxed_in": "r²SCAN+rVV10", "starting_structure": "a calculated one from the Materials Project"}, "values": {"stable_charges": null, "transition_levels": null, "formation_energy_with_fermi_level_at_valence_band_top_eV": null, "formation_energy_with_fermi_level_in_mid_gap_eV": null}, "ground_state": {"method": "r²SCAN+rVV10", "program": "our DFT code", "energy_above_hull_meV_per_atom": 0, "magnetic_order": "none"}, "notes_on_the_results": {"notes": ["The band edges are HSE06's, by our DFT code, 2.3 eV apart. Aligned by the mean electrostatic potential, HSE06's valence-band top lies 0.41 eV below r²SCAN+rVV10's, and its conduction-band bottom 0.21 eV above r²SCAN+rVV10's, whose gap is 1.65 eV with the supercell's settings. Unless it is said below, a deep level stays put while those edges move, so its depth changes by that edge's shift.", "The defect's levels aren't settled, since at a charge of +2, +1 and −2 the whole cell rearranged. Started from the same rearrangement, the perfect supercell gains nothing that matters in PBEsol, so the rearrangement is the defect's own, and reaches too far for this cell.", "The study goes on without counting those runs of the defect, so none of the numbers below is settled. That leaves no calculated state at a charge of +2 and +1, though one there may be stable. It may lie far lower, so any formation energy below may be far too high, and any charge beyond those that were calculated is a guess. The states that are counted give no level in the gap.", "At a charge of 0, it has 1 P at 2.07 Å, 1 Cu at 2.21 Å and 1 Al at 2.54 Å, where Se had 1 P at 2.22 Å, 1 Cu at 2.33 Å and 1 Al at 2.65 Å.", "Formation energy, not settled: 0.03 eV with the Fermi level in mid-gap (0.03 eV at the valence-band top and 0.03 eV at the conduction-band bottom), under the conditions of growth that favour the defect most, with chemical potentials, counted from the elements at 0 K, of −0.33 eV for S and −0.02 eV for Se, in equilibrium with solid PSe from the Materials Project, solid Al₄(P₂S₆)₃ from the Materials Project and solid Cu₃PS₄ from the Materials Project.", "At a charge of +2, +1 and −2 at least one starting structure didn't settle, or rearranged the whole cell, and is left out.", "These further numbers aren't settled. States at a charge of +2, +1 and −2 aren't counted, since the whole cell rearranged. If they are counted, then by r²SCAN+rVV10's own states, at +2, +1, 0, −1 and −2, (+1/0) lies 0.21 eV above the valence-band top, (0/−2) lies 0.16 eV below the conduction-band bottom and the uncounted state at a charge of +2 misses being stable by 0.13 eV. A carrier in a wide orbital is counted from its band edge there, and moves with it from r²SCAN to HSE06. The energy of so spread a hole depends on the cell. At its one k-point, the perfect crystal's highest filled level lies 0.08 eV below the valence-band top.", "The remaining notes are on the crystal's structure and ground state.", "The crystal's relaxation moved far from the starting structure."]}, "run_times": {"this_property": ["Our DFT code, r²SCAN single point, 2 runs (10 atoms): 11 s (50 k-points) and 23 s (196 k-points) on 4 vCPUs (AMD EPYC).", "Our DFT code, r²SCAN single point with band energies, 4 runs (10 atoms): from 14 s (50 k-points, bands at 25 k-points) to 20 s (50 k-points, bands at 64 k-points) on 4 vCPUs (AMD EPYC), summing to 66 s.", "Our DFT code, HSE06 single point with band energies (10 atoms, 50 k-points, bands at 3 k-points): 74 s on 16 vCPUs (Intel Xeon).", "Our DFT code, r²SCAN DFPT Γ-point phonons, permittivity and Born charges with their ground state (10 atoms, 81 k-points, further k-points of its own for the field's response): 62 s on 16 vCPUs (AMD EPYC).", "pydefect, finite-size charge corrections, 18 runs: 2 to 4 s each on 4 vCPUs, summing to 40 s.", "Its runs, timed or not, include those on the perfect crystal, and any on an element, but not those behind its hull of competing phases."]}}